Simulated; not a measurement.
{"material": "amorphous Ge₂₈Se₄₆Te₂₆", "family": "infrared chalcogenide glasses", "design": {"base": "Se", "second": "Ge", "second_percent": 28, "third": "Te", "third_percent": 26, "fourth": null, "fourth_percent": 0}, "nominal_atomic_percent": {"Ge": 28.0, "Se": 46.0, "Te": 26.0}, "method": "One cell of this glass, which learned potentials quenched from the melt and DFT then relaxed. One cell's values scatter about the glass's. The melts were cooled under a load, which was chosen to bring six trial glasses near their measured densities. So fast a quench leaves more disorder than a real glass has, and the composition may really crystallise or unmix. VASP then calculated the cells in r²SCAN+rVV10 at one k-point, without spin. A cell counts as relaxed if no force is over 0.15 eV/Å. A learned potential proposes how the ions follow a strain or a field, and directions in which it slides are pinned. That can leave one cell's modulus a fifth too high. The moduli are Voigt's averages, an upper bound. Neighbours are counted within 0.4 Å of the sum of their covalent radii but not across four-membered rings, and their means are over the atoms. The mean bond length averages each kind of bond's median. The formation energy is from the elements' crystals and molecules, whose runs had their own cutoff and k-meshes, with no correction. The electrons' responses are plain r²SCAN's. The spectrum is of independent electrons on a finer mesh, with the empty bands raised by HSE06's shift. Tauc's line is fitted where α is 100,000 to 400,000 per cm. The index is at 1550 nm, from that spectrum alone. The index leaves out the defects' absorption, below the Tauc gap or under 0.25 eV in r²SCAN. A nearly gapless cell's index can be a fifth from the others'.", "check_against_measurements": {"summary": "Against measurements on chalcogenide films and glasses, this method's mean error, and its root-mean-square error in a change, were: density 3% low and 4% (32 cases, and 1 with no value); Young's modulus 14% low and 20% (32 cases); index 7% high and 11% (18 cases); dielectric constant κ 4% high and 24% (8 cases, and 2 with no value); Tauc gap 22% low and 29% (27 cases). Over amorphous materials of all sorts, they were 1% high and 2% for 50 bond lengths, and 1% high and 13% for 53 coordination numbers. Between like materials the Tauc gap did no better than predicting no change. There were too few cases to judge dielectric constant κ. No formation energy or thermal conductivity was compared.", "properties": {"density": {"bar": "met", "least_change_taken_as_resolved": "10%"}, "Young's modulus": {"bar": "missed, with an error in a change of 20%, against a bar of 13% and 44% for predicting no change", "least_change_taken_as_resolved": "22%"}, "refractive index": {"bar": "missed, with an error in a change of 11%, against a bar of 3.5% and 22% for predicting no change", "least_change_taken_as_resolved": "13%"}, "mean bond length": {"bar": "missed, with an error in a change of 2.7% among films, against a bar of 2% and 22% for predicting no change", "least_change_taken_as_resolved": "4%"}, "mean coordination number": {"bar": "missed, with an error in a change of 13% (15% among films), against a bar of 10% and 69% for predicting no change", "least_change_taken_as_resolved": "17%"}}, "failed": {"Tauc gap, between like materials": "an error in a change of 29%, against a bar of 9% and 24% for predicting no change"}}, "atoms_in_the_cell": {"Ge": 28, "Se": 46, "Te": 26}, "density_g_per_cm3": 4.722, "youngs_modulus_gpa": 17.683, "mean_coordination": 2.64, "mean_bond_length_angstrom": 2.491, "formation_energy_ev_per_atom": -0.119, "bulk_modulus_gpa": 13.297, "shear_modulus_gpa": 6.916, "failures": [], "structure_from_the_learned_potential": {"cubic_cell_side_angstrom": 14.637, "positions_angstrom": {"Ge": [[10.452, 8.818, 3.653], [1.484, 9.497, 0.56], [7.082, 6.535, 0.12], [4.044, 0.952, 2.803], [11.727, 11.587, 4.797], [9.088, 11.812, 10.522], [10.35, 8.059, 11.429], [0.127, 0.811, 3.21], [12.734, 14.265, 6.026], [2.253, 3.459, 9.495], [8.234, 3.916, 5.797], [0.951, 2.704, 1.827], [1.182, 12.379, 10.733], [5.299, 2.97, 7.624], [2.974, 0.719, 11.494], [5.43, 10.259, 5.45], [3.442, 7.128, 13.253], [3.379, 11.457, 8.084], [12.424, 13.268, 9.531], [5.692, 2.263, 11.063], [13.241, 3.218, 13.6], [8.186, 1.078, 13.668], [14.326, 6.635, 0.028], [12.867, 10.143, 10.898], [6.683, 9.99, 8.814], [6.767, 8.122, 2.738], [7.825, 1.712, 2.589], [1.712, 4.546, 12.319]], "Se": [[3.685, 9.272, 14.238], [13.942, 12.35, 5.265], [2.128, 5.709, 0.002], [5.619, 12.12, 8.656], [9.039, 5.349, 14.04], [10.245, 13.886, 10.276], [4.137, 2.32, 12.884], [11.914, 1.988, 12.158], [13.776, 13.327, 11.499], [9.467, 0.094, 2.125], [6.972, 2.528, 0.502], [10.532, 13.383, 5.805], [0.696, 2.11, 14.151], [3.024, 2.578, 7.247], [5.673, 4.186, 9.664], [2.742, 13.135, 12.393], [2.491, 6.713, 11.17], [13.837, 5.221, 12.43], [3.34, 11.392, 5.732], [13.178, 0.443, 8.188], [5.931, 4.452, 5.871], [7.486, 8.85, 0.61], [6.089, 0.943, 4.06], [1.43, 11.53, 1.773], [10.19, 10.395, 12.123], [12.498, 11.119, 8.65], [6.698, 1.03, 7.516], [8.016, 2.104, 11.544], [5.818, 8.591, 7.103], [11.503, 9.397, 5.756], [1.798, 13.144, 8.557], [13.343, 14.084, 1.873], [7.915, 13.305, 13.83], [1.015, 1.558, 10.547], [14.347, 9.049, 13.74], [6.236, 5.869, 2.229], [5.559, 5.995, 13.013], [12.255, 7.876, 10.088], [4.714, 8.994, 3.565], [4.679, 0.5, 9.869], [13.141, 1.623, 4.778], [2.964, 9.346, 9.048], [1.414, 7.927, 2.373], [8.939, 10.642, 8.45], [8.246, 8.478, 4.535], [9.02, 3.557, 3.589]], "Te": [[8.344, 6.878, 10.236], [11.01, 11.018, 2.365], [4.501, 14.298, 0.602], [14.491, 4.577, 8.749], [14.158, 4.745, 2.486], [7.257, 12.092, 5.211], [11.315, 4.62, 8.178], [2.244, 6.297, 5.842], [0.542, 13.403, 0.273], [2.212, 14.33, 4.271], [0.854, 8.554, 6.34], [0.256, 4.367, 6.038], [8.964, 2.267, 7.687], [11.954, 5.559, 5.418], [9.427, 6.115, 6.611], [11.185, 6.611, 2.648], [4.644, 11.928, 1.945], [6.826, 12.661, 11.623], [10.679, 0.97, 14.433], [7.367, 11.89, 2.492], [11.984, 3.3, 1.273], [3.361, 3.398, 2.389], [14.145, 8.745, 3.919], [1.197, 9.767, 10.954], [6.374, 8.587, 10.989], [10.78, 7.179, 13.908]]}}, "structure_relaxed_by_dft": {"cubic_cell_side_angstrom": 14.674, "positions_angstrom": {"Ge": [[10.479, 9.116, 3.629], [1.595, 9.563, 0.547], [7.109, 6.473, 0.096], [4.095, 0.901, 2.813], [11.693, 11.859, 4.855], [9.044, 11.862, 10.562], [10.324, 8.066, 11.401], [0.136, 0.804, 3.263], [12.731, 14.48, 6.132], [2.378, 3.419, 9.541], [8.27, 3.869, 5.755], [0.964, 2.612, 1.77], [1.097, 12.317, 10.824], [5.303, 2.982, 7.582], [2.963, 0.655, 11.482], [5.536, 10.226, 5.498], [3.511, 7.113, 13.336], [3.145, 11.326, 8.006], [12.432, 13.303, 9.605], [5.687, 2.216, 11.011], [13.281, 3.182, 13.621], [8.193, 1.112, 13.674], [14.543, 6.626, 0.179], [12.816, 10.156, 10.974], [6.604, 9.966, 8.866], [6.794, 8.091, 2.685], [7.872, 1.785, 2.506], [1.746, 4.493, 12.421]], "Se": [[3.812, 9.259, 14.346], [13.913, 12.535, 5.397], [2.263, 5.673, 0.097], [5.224, 11.906, 8.993], [9.105, 5.3, 14.143], [10.229, 13.915, 10.303], [4.18, 2.235, 12.868], [11.999, 2.016, 12.079], [13.749, 13.337, 11.597], [9.452, 0.134, 1.985], [7.018, 2.636, 0.434], [10.503, 13.667, 5.831], [0.702, 2.028, 14.13], [3.011, 2.639, 7.22], [5.786, 4.154, 9.618], [2.691, 13.134, 12.446], [2.508, 6.681, 11.266], [13.93, 5.268, 12.633], [3.423, 11.374, 5.668], [13.192, 0.509, 8.323], [5.982, 4.473, 5.849], [7.555, 8.793, 0.565], [6.177, 0.977, 4.021], [1.477, 11.532, 1.853], [10.097, 10.385, 12.154], [12.545, 11.156, 8.703], [6.636, 0.992, 7.456], [8.001, 2.036, 11.507], [5.905, 8.527, 7.121], [11.427, 9.665, 5.768], [1.667, 13.077, 8.602], [13.377, 14.099, 1.932], [7.889, 13.395, 13.929], [1.018, 1.541, 10.544], [14.584, 9.281, 13.633], [6.142, 5.867, 2.186], [5.603, 5.992, 12.996], [12.252, 7.873, 10.088], [4.795, 8.987, 3.602], [4.654, 0.443, 9.824], [13.251, 1.748, 4.855], [2.365, 9.152, 8.655], [1.378, 7.935, 2.379], [8.788, 10.814, 8.436], [8.412, 8.241, 4.418], [9.091, 3.605, 3.55]], "Te": [[8.284, 6.89, 10.286], [11.042, 11.334, 2.376], [4.545, 14.332, 0.599], [14.637, 4.628, 8.882], [14.202, 4.681, 2.357], [7.404, 12.025, 5.191], [11.339, 4.505, 8.214], [2.196, 6.609, 5.783], [0.562, 13.421, 0.359], [2.244, 14.337, 4.273], [0.637, 8.689, 6.551], [0.363, 4.524, 6.184], [8.95, 2.137, 7.588], [12.212, 5.638, 5.793], [9.428, 6.013, 6.75], [12.005, 7.214, 2.716], [4.71, 11.952, 1.943], [6.83, 12.661, 11.748], [10.731, 0.962, 14.321], [7.424, 11.774, 2.469], [11.952, 3.173, 1.199], [3.362, 3.334, 2.372], [14.09, 8.89, 3.717], [1.181, 9.638, 11.114], [6.367, 8.649, 11.069], [10.761, 7.182, 13.871]]}}, "run_times": ["melt and quench on a learned NEP in LAMMPS, and an anneal on PET-MAD-S 1.6, 6 runs (100 atoms): 914 to 1,133 s each on 4 vCPUs (AMD EPYC).", "r²SCAN+rVV10 relaxation in VASP, 6 runs (100 atoms): 544 to 2,265 s each on 16 vCPUs (AMD EPYC, Intel Xeon).", "r²SCAN response to a field in VASP, 3 runs (100 atoms): 1,851 to 3,055 s each on 16 vCPUs (AMD EPYC, Intel Xeon).", "r²SCAN+rVV10 force constants in VASP, 3 runs (100 atoms): 550 to 769 s each on 16 vCPUs (AMD EPYC, Intel Xeon).", "r²SCAN+rVV10 elastic constants in VASP, 6 runs (100 atoms): 871 to 1,412 s each on 16 vCPUs (AMD EPYC, Intel Xeon).", "HSE06 levels in VASP, 4 runs (100 atoms): 195 to 344 s each on 16 vCPUs (AMD EPYC, Intel Xeon).", "r²SCAN optical spectrum in VASP, 4 runs (100 atoms): 481 to 797 s each on 16 vCPUs (AMD EPYC, Intel Xeon).", "r²SCAN response to a field in VASP, with no result: 96 s on 16 vCPUs (AMD EPYC)."]}